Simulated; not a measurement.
{"formula": "Sr2InTaO6", "space_group": "C2/m", "property": "Seebeck coefficient against doping and temperature", "of": {"carriers": "holes"}, "method": {"name": "Boltzmann equation at a constant relaxation time, on r²SCAN's bands with spin–orbit coupling", "program": "The DFT code and BoltzTraP2 26.3.1"}, "notes": ["BoltzTraP2 interpolated the bands from 300 k-points that symmetry leaves distinct, and misses further points near the edges by about 1 meV.", "Each mass is that of one parabolic band with as many holes and the same conductivity or Seebeck coefficient.", "The values without an axis are for grains of all orientations side by side. In so low a symmetry the axes are the conductivity's principal ones, which are found anew at each doping and temperature.", "While one sign of carrier conducts, the coefficient depends on how the relaxation time changes with energy, and not on its length. The second set of values has scattering in proportion to the density of states, which in doped crystals missed measurements by more, nearly always falling short, and sometimes had the wrong sign.", "Doping only moves the Fermi level in the static crystal's bands, which is crude at 10²¹ per cm³. Phonon drag and polarons are left out, and whether the crystal can be so doped or so heated isn't calculated.", "The remaining notes are on the crystal's structure and ground state.", "In a wide-gap oxide of Ti, V, Nb, Ta, Mo or W, the gap in r²SCAN is typically 0 to 15% below the measured edge of absorption, by our tests."], "caution": "Some of these results are doubtful; see the notes after them.", "values": {"net_doping_per_cm3": [1e+18, 1e+19, 1e+20, 1e+21], "seebeck_coefficient_microvolt_per_K": {"300 K": [751, 553, 356, 171], "600 K": [833, 635, 437, 242], "900 K": [883, 685, 486, 290]}, "seebeck_coefficient_with_scattering_by_density_of_states_microvolt_per_K": {"300 K": [659, 461, 268, 101], "600 K": [771, 573, 376, 186], "900 K": [835, 637, 439, 245]}, "seebeck_coefficient_by_axis_microvolt_per_K": {"best conducting": {"300 K": [747, 549, 353, 166], "600 K": [821, 622, 424, 228], "900 K": [886, 688, 489, 294]}, "second": {"300 K": [739, 541, 345, 162], "600 K": [830, 632, 434, 241], "900 K": [866, 668, 470, 273]}, "third": {"300 K": [788, 590, 392, 200], "600 K": [862, 664, 465, 269], "900 K": [904, 706, 508, 311]}}, "conductivity_over_relaxation_time_1e18_per_ohm_m_s": {"300 K": [0.011, 0.11, 1.1, 9.5], "600 K": [0.0069, 0.068, 0.68, 6.4], "900 K": [0.0051, 0.051, 0.51, 4.9]}, "conductivity_over_relaxation_time_by_axis_1e18_per_ohm_m_s": {"best conducting": {"300 K": [0.014, 0.14, 1.4, 12], "600 K": [0.0083, 0.083, 0.82, 7.6], "900 K": [0.0058, 0.058, 0.57, 5.5]}, "second": {"300 K": [0.013, 0.13, 1.3, 11], "600 K": [0.0078, 0.078, 0.77, 7.1], "900 K": [0.0057, 0.057, 0.57, 5.4]}, "third": {"300 K": [0.0054, 0.054, 0.54, 5.4], "600 K": [0.0045, 0.045, 0.45, 4.4], "900 K": [0.0038, 0.038, 0.38, 3.7]}}, "fermi_level_below_the_valence_band_top_eV": {"300 K": [-0.16, -0.1, -0.04, 0.03], "600 K": [-0.39, -0.27, -0.15, -0.02], "900 K": [-0.64, -0.46, -0.28, -0.1]}, "conductivity_mass_in_electron_masses": {"300 K": [2.6, 2.6, 2.7, 3.0], "600 K": [4.1, 4.1, 4.1, 4.4], "900 K": [5.5, 5.5, 5.6, 5.8]}, "seebeck_mass_in_electron_masses": {"300 K": [7.3, 7.4, 7.4, 7.4], "600 K": [7.0, 7.0, 7.0, 6.8], "900 K": [6.8, 6.8, 6.8, 6.8]}, "highest_power_factor_over_relaxation_time_1e10_W_per_m_K2_s": {"300 K": 28, "600 K": 37, "900 K": 41}, "doping_at_that_power_factor_per_cm3": {"300 K": 1e+21, "600 K": 1e+21, "900 K": 1e+21}, "seebeck_coefficient_at_that_power_factor_microvolt_per_K": {"300 K": 171, "600 K": 242, "900 K": 290}, "gap_of_these_bands_eV": 4.66}, "structure": {"cell": {"a": 9.923, "b": 5.746, "c": 5.785, "beta": 125.39}, "sites": [["Sr", "4i", 0.2495, 0, 0.7412], ["In", "2a", 0, 0, 0], ["Ta", "2d", 0, 0.5, 0.5], ["O", "4i", 0.261, 0, 0.1848], ["O", "8j", 0.0415, 0.2585, 0.3029]], "relaxed_in": "r²SCAN", "starting_structure": "a calculated one from the Materials Project"}, "ground_state": {"method": "r²SCAN", "program": "dft", "energy_above_hull_meV_per_atom": 0, "magnetic_order": "none"}, "notes_on_the_results": {"notes": ["The bands have a gap of 4.66 eV, against a gap of 4.68 eV without spin–orbit coupling.", "Within 0.3 eV of their top, the valence bands have maxima at the zone-boundary point k = (1, 0, 0) (one valley), at the zone-boundary point k = (0, 0, 0.5) (one valley, 0.01 eV lower), at the zone-boundary point k = (1, 0, −0.5) (one valley, 0.02 eV lower), at a point near k = (0.24, 0.24, −0.33) (4 valleys, 0.02 eV lower) and further off at other points. Here k is in the reciprocal axes of the conventional cell. Valleys with a barrier of under 15 meV between them count as one.", "The highest power factor is sought among the dopings of 10¹⁷ to 10²¹ per cm³ that give the coefficient the carriers' own sign, and leave the Fermi level within 0.5 eV of the gap. At 300, 600 and 900 K it is still rising at one of those limits."], "on_the_method": {"known_error": "In our only tests with gaps over 1 eV in r²SCAN, on three oxides and TiCoSb, whose gaps reach 2.2 eV, it fell short of all 14 measured coefficients, typically by a third."}}, "run_times": {"this_property": ["r²SCAN+SOC single point with band energies, 3 runs (10 atoms, 4×4×4 k-mesh): from 8 s (bands at 18 k-points) to 40 s (bands at 230 k-points) on 16 vCPUs (AMD EPYC), summing to 64 s.", "BoltzTraP2, band interpolation and Boltzmann transport (10 atoms, 13 bands, 300 irreducible k-points): 13 s on 4 vCPUs (AMD EPYC).", "BoltzTraP2, band interpolation and search for valleys (10 atoms, 13 bands, 300 irreducible k-points): 7 s on 4 vCPUs (AMD EPYC).", "Together these used 18 vCPU-minutes."]}}